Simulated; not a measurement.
{"formula": "PbFeGe3O7(OH)2·H2O", "space_group": "P2_1/m", "property": "effective masses", "method": {"name": "r²SCAN+U without spin–orbit coupling or phonons, as the bare bands' conductivity masses, averaged over each edge's carriers at 300 K", "program": "The DFT code and BoltzTraP2 26.3.1"}, "notes": ["A carrier's mass is the harmonic mean over directions.", "The distance to the next band is the least at one k-point, among the states within 0.1 eV of the edge.", "Spin–orbit coupling on its heavy atoms can change the masses markedly.", "The moments are held in their order, which a real crystal may have lost at 300 K. Another order, even of nearly the same energy, can halve or double a heavy mass.", "Values are capped at 50 mₑ. A heavier mass is only rough, and the interpolation's noise can make it far too light.", "These masses can depend strongly on the U, and with the same U two codes differed by a quarter in one of our tests. Real carriers in such a crystal may hop as small polarons, which are left out.", "The remaining notes are on the crystal's structure and ground state.", "In our tests on oxides, the gap in r²SCAN with a U missed measured ones by 0.5 eV on average, and was about as often too wide as too narrow.", "With spin–orbit coupling a gap in r²SCAN+U is usually too narrow, so it needn't be nearer the real one than the gap without.", "r²SCAN+U can choose the wrong magnetic order, or give one to a crystal that really has none."], "caution": "Some of these results are doubtful; see the notes after them.", "values": {"electron_mass_mₑ": 0.78, "electron_masses_by_direction_mₑ": {"at 9° from [101]": 0.48, "at 3° from [10−1]": 0.69, "along b": 3.4}, "electron_density_of_states_mass_mₑ": 0.97, "effective_density_of_conduction_states_at_300_K_per_cm3": 2.4e+19, "distance_to_the_next_conduction_band_of_its_spin_eV": 0.0, "hole_mass_mₑ": "over 50", "hole_masses_by_direction_mₑ": {"at 2° from a": "over 50", "along b": "over 50", "at 2° from the normal to the ab plane": "over 50"}, "hole_density_of_states_mass_mₑ": 30, "effective_density_of_valence_states_at_300_K_per_cm3": 4.1e+21, "distance_to_the_next_valence_band_of_its_spin_eV": 0.0}, "structure": {"cell": {"a": 5.414, "b": 13.59, "c": 5.91, "beta": 111.95}, "sites": [["Pb", "2e", 0.3234, 0.25, 0.149], ["Fe", "2a", 0, 0, 0], ["Ge", "2d", 0.5, 0, 0.5], ["Ge", "4f", 0.0023, 0.629, 0.4639], ["O", "2e", 0.0735, 0.25, 0.4739], ["O", "2e", 0.6834, 0.25, 0.9559], ["O", "4f", 0.1387, 0.1129, 0.8514], ["O", "4f", 0.1596, 0.0616, 0.3749], ["O", "4f", 0.3469, 0.6111, 0.5999], ["O", "4f", 0.3965, 0.5565, 0.1893], ["H", "4f", 0.3457, 0.6906, 0.1447], ["H", "4f", 0.4552, 0.0601, 0.867]], "relaxed_in": "r²SCAN+U (U = 2.5 eV on Fe)", "starting_structure": "a measured one from the Crystallography Open Database"}, "ground_state": {"method": "r²SCAN+U", "program": "dft", "energy_above_hull_meV_per_atom": 0, "magnetic_order": "antiferromagnetic"}, "notes_on_the_results": {"notes": ["Holes: 580 mₑ at 2° from a, 5900 along b and 6000 at 2° from the normal to the ab plane, with a harmonic mean of 1500. Their density-of-states mass, with all bands and valleys, is 29.7 mₑ. Two bands of one spin meet at the edge.", "The magnetic cell is twice as large as the crystal's primitive cell. That folds the bands, so the next band can be the same one, brought from another wavevector.", "The remaining notes are on the crystal's structure and ground state.", "The ground state's band edges weren't searched for again with spin–orbit coupling, so its gap with that may be too wide."], "on_the_method": {"known_error": "We have no test on magnets or on bands as narrow as its holes', whose masses depend strongly on the functional and the U, and whose real carriers often hop as small polarons."}}, "run_times": {"this_property": ["r²SCAN+U single point with band energies, 7 runs (76 atoms, 48 k-points, spin-polarised): from 41 s (bands at 1 k-point) to 8.6 min (bands at 320 k-points) on 16 vCPUs (AMD EPYC), summing to 35 min.", "BoltzTraP2, band interpolation and Boltzmann transport (76 atoms, 12 bands, 581 irreducible k-points): 9 s on 4 vCPUs (Intel Xeon).", "Together these used 9.3 vCPU-hours."]}}